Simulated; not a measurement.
{"series": "Ti(CH3)Br3* → TiBr3* + CH3*, on the clean faces of conductors", "what_changes": "the face", "about": "These values are gathered from the members' own records, and the series may have further members that aren't given here. A pair of members is compared in the methods that have both. The methods disagree on it if two put it in opposite orders, each by more than any stated margin, and it's otherwise too close to tell if one is within that margin. Signs are counted likewise. A percentage is null where the mean size is within the margin. Agreement between methods doesn't show that they're right.", "quantities": [{"quantity": "the reaction's energy, in eV", "methods_and_checks": ["Plane-wave PAW DFT. rev-vdW-DF2 made the structures and vibrations, from starts that learned potentials proposed, and r²SCAN+rVV10, optB88-vdW and RPBE are single points on those structures. optB88-vdW is close kin to rev-vdW-DF2, so their agreement shows little, and RPBE has no dispersion, so it binds large fragments too weakly. A star marks what is adsorbed. Each fragment is alone in its cell on a clean face, where a film that grows is crowded and rough. Energies are electronic, with no zero-point energy unless they say so. Against 9 binding energies of H, O and small molecules on Ru, Rh and Ir, derived from measurements, the mean absolute error was 0.33 eV (29% of the mean size) in rev-vdW-DF2, 0.49 (43%) in r²SCAN+rVV10, 0.33 (29%) in optB88-vdW and 0.29 (25%) in RPBE. In rev-vdW-DF2, all of them were too strong. RPBE's error is mostly that of NH₃ and two alkanes, which it binds too weakly or not at all. In rev-vdW-DF2, 7 differences between them of over 0.2 eV (0.61 on average) were 25% off, and 100% had the right sign. So rev-vdW-DF2 missed our pass mark (0.2 eV and 25%, with differences under 50% off and 85% right in sign). Trends between faces are barely tested. No measured case had a halogen, a precursor or a large ligand, or was on Mo or a compound. In all 26 whole reactions that were checked against tabulated enthalpies (of metal halides, carbonyls and RuO₄), all four methods put the way from the gaseous precursor to the film too far uphill, by a mean 1.6 to 1.9 eV a molecule (47% to 57% of the mean size). Their spread doesn't show this error, and how it's shared among the steps is unknown."], "members": [{"member": "Al₃Ti(110)", "note": "TiBr3* has a moment in r²SCAN+rVV10 that differs from rev-vdW-DF2's by over 2 μB, so that energy may include the slab's own magnetism. TiBr3* had the program's warning on its electronic state: unconfirmed state.", "rev-vdW-DF2": 0.28, "r²SCAN+rVV10": 0.22, "optB88-vdW": 0.23, "RPBE": 0.02}, {"member": "γ-TiAl(110)", "note": "TiBr3* has a moment, but r²SCAN+rVV10 would make the whole slab a magnet. So that method ran without spin, and its energy includes rev-vdW-DF2's change with spin, of -0.00 eV. TiBr3* has a moment in RPBE that differs from rev-vdW-DF2's by over 2 μB, so that energy may include the slab's own magnetism.", "rev-vdW-DF2": 0.34, "r²SCAN+rVV10": 0.45, "optB88-vdW": 0.3, "RPBE": 0.06}], "agreement": {"margin": 0.05, "all methods but RPBE": {"on_each_member's_sign": {"agree": 2, "disagree": 0}, "on_each_pair's_order": {"agree": 1, "disagree": 0}}, "all methods": {"on_each_member's_sign": {"agree": 1, "disagree": 0, "too_close_to_tell": 1}, "on_each_pair's_order": {"agree": 0, "disagree": 0, "too_close_to_tell": 1}}, "r²SCAN+rVV10 against rev-vdW-DF2": {"on_each_member's_sign": {"agree": 2, "disagree": 0}, "on_each_pair's_order": {"agree": 1, "disagree": 0}, "mean_difference": 0.025, "mean_absolute_difference_as_percent_of_the_mean_size": 27.4, "mean_absolute_difference_in_changes_between_members_as_percent_of_their_mean_size": 283.3}, "optB88-vdW against rev-vdW-DF2": {"on_each_member's_sign": {"agree": 2, "disagree": 0}, "on_each_pair's_order": {"agree": 1, "disagree": 0}, "mean_difference": -0.045, "mean_absolute_difference_as_percent_of_the_mean_size": 14.5, "mean_absolute_difference_in_changes_between_members_as_percent_of_their_mean_size": 16.7}, "RPBE against rev-vdW-DF2": {"on_each_member's_sign": {"agree": 1, "disagree": 0, "too_close_to_tell": 1}, "on_each_pair's_order": {"agree": 0, "disagree": 0, "too_close_to_tell": 1}, "mean_difference": -0.27, "mean_absolute_difference_as_percent_of_the_mean_size": 87.1, "mean_absolute_difference_in_changes_between_members_as_percent_of_their_mean_size": 33.3}}}, {"quantity": "the barrier, as the rise from the reactants to the highest of them, the top and the products, in eV", "methods_and_checks": ["Plane-wave PAW DFT. rev-vdW-DF2 made the structures and vibrations, from starts that learned potentials proposed, and r²SCAN+rVV10, optB88-vdW and RPBE are single points on those structures. optB88-vdW is close kin to rev-vdW-DF2, so their agreement shows little, and RPBE has no dispersion, so it binds large fragments too weakly. A star marks what is adsorbed. Each fragment is alone in its cell on a clean face, where a film that grows is crowded and rough. Energies are electronic, with no zero-point energy unless they say so. Against 15 barriers of small molecules on Ru, Rh, Ir and NiAl, derived from measurements (three are those of functionals that match molecular beams, one of them RPBE), the mean absolute error was 0.41 eV (46% of the mean size) in rev-vdW-DF2, 0.50 (55%) in r²SCAN+rVV10, 0.35 (39%) in optB88-vdW and 0.16 (18%) in RPBE. On average rev-vdW-DF2 put the 7 from the gas 0.56 eV (77%) too low, the 5 splittings on the surface 0.29 eV (31%) too low and the 3 recombinations 0.28 eV (22%) too high. In rev-vdW-DF2, 29 differences between them of over 0.2 eV (0.87 on average) were 58% off, and 86% had the right sign. So rev-vdW-DF2 missed our pass mark (0.2 eV and 25%, with differences under 50% off and 85% right in sign). RPBE met it. Trends between faces are barely tested. No measured case had a halogen, a precursor or a large ligand, or was on Mo or a silicide. In all 26 whole reactions that were checked against tabulated enthalpies (of metal halides, carbonyls and RuO₄), all four methods put the way from the gaseous precursor to the film too far uphill, by a mean 1.6 to 1.9 eV a molecule (47% to 57% of the mean size). Their spread doesn't show this error, and how it's shared among the steps is unknown."], "members": [{"member": "Al₃Ti(110)", "note": "In DFT a rough band between a minimum of the reactants and one of the products showed no saddle above both, so the top is the highest minimum on it. TiBr3* has a moment in r²SCAN+rVV10 that differs from rev-vdW-DF2's by over 2 μB, so that energy may include the slab's own magnetism. TiBr3* had the program's warning on its electronic state: unconfirmed state. The top has an imaginary mode, of 81i cm⁻¹, so a lower structure may lie near. The top has a moment in r²SCAN+rVV10 that differs from rev-vdW-DF2's by over 2 μB, so that energy may include the slab's own magnetism.", "rev-vdW-DF2": 0.54, "r²SCAN+rVV10": 0.43, "optB88-vdW": 0.53, "RPBE": 0.43}, {"member": "γ-TiAl(110)", "note": "TiBr3* has a moment, but r²SCAN+rVV10 would make the whole slab a magnet. So that method ran without spin, and its energy includes rev-vdW-DF2's change with spin, of -0.00 eV. TiBr3* has a moment in RPBE that differs from rev-vdW-DF2's by over 2 μB, so that energy may include the slab's own magnetism.", "rev-vdW-DF2": 0.62, "r²SCAN+rVV10": 0.68, "optB88-vdW": 0.62, "RPBE": 0.58}], "agreement": {"margin": 0.05, "all methods but RPBE": {"on_each_member's_sign": {"agree": 2, "disagree": 0}, "on_each_pair's_order": {"agree": 1, "disagree": 0}}, "all methods": {"on_each_member's_sign": {"agree": 2, "disagree": 0}, "on_each_pair's_order": {"agree": 1, "disagree": 0}}, "r²SCAN+rVV10 against rev-vdW-DF2": {"on_each_member's_sign": {"agree": 2, "disagree": 0}, "on_each_pair's_order": {"agree": 1, "disagree": 0}, "mean_difference": -0.025, "mean_absolute_difference_as_percent_of_the_mean_size": 14.7, "mean_absolute_difference_in_changes_between_members_as_percent_of_their_mean_size": 212.5}, "optB88-vdW against rev-vdW-DF2": {"on_each_member's_sign": {"agree": 2, "disagree": 0}, "on_each_pair's_order": {"agree": 1, "disagree": 0}, "mean_difference": -0.005, "mean_absolute_difference_as_percent_of_the_mean_size": 0.9, "mean_absolute_difference_in_changes_between_members_as_percent_of_their_mean_size": 12.5}, "RPBE against rev-vdW-DF2": {"on_each_member's_sign": {"agree": 2, "disagree": 0}, "on_each_pair's_order": {"agree": 1, "disagree": 0}, "mean_difference": -0.075, "mean_absolute_difference_as_percent_of_the_mean_size": 12.9, "mean_absolute_difference_in_changes_between_members_as_percent_of_their_mean_size": 87.5}}}]}